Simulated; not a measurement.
{"formula": "Cs2PtPo2", "space_group": "Immm", "property": "band gap", "method": {"name": "HSE06, without phonons or spin–orbit coupling, but for the values that name the coupling", "program": "dft", "known_error": "In our tests on nine compounds of Pd, Pt or Ir without moments, none an oxide, fluoride or chloride, HSE06 missed the measured gap by 0.3 eV on average, either way."}, "notes": ["HSE06's band edges were sought on its k-mesh, at points where the ground state's bands lie at or near their edges, and where its own levels pointed to a narrower gap. So a place that symmetry doesn't fix is usually taken from those bands, and is only rough.", "The change that spin–orbit coupling makes to the gap is from HSE06 made self-consistent with it.", "Coordinates of k are in the reciprocal axes of the conventional cell.", "The remaining notes are on the crystal's structure and ground state.", "Nearly all the compounds of Po from which the hull is built are copies of like elements' compounds, so a missing competing phase is likelier than usual."], "structure": {"cell": {"a": 4.123, "b": 8.446, "c": 11.445}, "sites": [["Cs", "4i", 0, 0, 0.294], ["Pt", "2b", 0, 0.5, 0.5], ["Po", "4g", 0, 0.2146, 0]], "relaxed_in": "r²SCAN+rVV10", "starting_structure": "a calculated one, made by putting other elements into a structure from the Materials Project or the Crystallography Open Database, with its cell estimated from like compounds, by learned potentials and a fit to DFT's volumes"}, "values": {"band_gap_eV": 1.32, "gap_type": "indirect", "valence_top_at": "Γ", "conduction_bottom_at": "near k = (0.27, 0.5, 0)", "least_direct_gap_eV": 1.97, "least_direct_gap_at": "near k = (0.24, 0.42, 0.03)", "band_gap_with_spin_orbit_eV": 0.69, "least_direct_gap_with_spin_orbit_eV": 1.5}, "ground_state": {"method": "r²SCAN+rVV10", "program": "dft", "energy_above_hull_meV_per_atom": 0, "band_gap_eV": 0.83, "band_gap_with_spin_orbit_eV": 0.49, "magnetic_order": "none"}, "run_times": {"this_property": ["HSE06 single point with band energies, 2 runs (5 atoms): 9 s (24 k-points, bands at 2 k-points) and 42 s (135 k-points, bands at 8 k-points) on 16 vCPUs.", "HSE06+SOC single point with band energies (5 atoms, 24 k-points, bands at 2 k-points): 80 s on 16 vCPUs (AMD EPYC).", "Together these used 35 vCPU-minutes."]}}